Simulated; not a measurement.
{"material": "amorphous SiO₂/largely crystalline HfO₂ with an oxide layer of 50% Li and 50% U", "family": "dipole layers between amorphous silica and largely crystalline hafnia", "design": {"dopant": "Li", "codopant": "U", "share": 50}, "added_cations_1e14_per_cm2": {"Li": 3.63, "U": 3.63}, "method": "Learned potentials made this structure. NEP89 quenched the two films, and PET-MAD relaxed them, and then, with every mass set to 25 u, melted the middle of the stack at 5000 K, held it at 3200 K for 4.5 ps, cooled it to 1400 K in 9 ps and then to 100 K, and relaxed it. r²SCAN at 500 eV (PAW, Γ point, dipole correction) then relaxed it for up to 12 steps, towards 0.12 eV/Å. Atoms tagged 0 stayed where the potentials put them, and those tagged 2 moved as one body. The undoped stacks' and crystalline oxides' values were calculated beforehand in the DFT code, with the same PAW files. A threshold shift is the vacuum step of a blank, which is the same stack with a layer of HfO₂, less this stack's.", "check_against_measurements": "This method missed its check: for six elements, differences between mean shifts were 0.32 V off, where 0.25 was allowed and predicting no change gives 0.44. That supports a large change's direction, and not its size. The other quantities are unchecked. No measured shift was compared for Li. No measured shift was compared for U.", "limits": "There is no silicon channel, gate metal or fixed charge, and the layer was put at the interface by hand. The potentials have no explicit long-range electrostatics. PET-MAD's energies favour large dipoles more than r²SCAN's do, so it probably exaggerates differences between layers. The slab's free faces can set its gap. The melt's height is fixed by an assumed volume for each oxide, which the added thickness mostly repeats.", "note": "This is one small glass. Its step scatters from glass to glass by 0.6 to 1.2 V, depending on the layer, so only the mean of many is a prediction. A state's shares are as the DFT code divides it among the atoms, and another division would give other shares.", "zero_of_the_shifts": "The blank only adds HfO₂ to HfO₂, which should shift nothing, yet its vacuum step lies 0.26 ± 0.05 V from that of the stack with no layer, for an unknown cause. So the zero of these shifts is unsure by about that much, and those from the blank were mostly more negative than the measured ones.", "threshold_shift_of_all_cells_V": {"mean": -0.603, "standard_error": 0.077, "cells": 122, "mean_from_the_stack_with_no_layer": -0.338}, "r2SCAN": {"vacuum_step_hafnia_less_silica_eV": -0.286, "slab_gap_eV": 1.253, "highest_filled_state_shares": {"Si": 0.0, "O": 0.95, "Hf": 0.05, "U": 0.0, "Li": 0.0}, "lowest_empty_state_shares": {"Si": 0.0, "O": 0.11, "Hf": 0.0, "U": 0.89, "Li": 0.0}, "threshold_shift_V": -1.187, "largest_force_left_eV_per_angstrom": 0.08, "dopants": {"Li": {"effective_coordination_number": 3.27, "oxygen_bond_angstrom": 1.962, "share_of_its_oxygens_on_Si": 0.46, "share_of_its_oxygens_on_Hf": 0.62}, "U": {"effective_coordination_number": 4.88, "oxygen_bond_angstrom": 2.036, "share_of_its_oxygens_on_Si": 0.21, "share_of_its_oxygens_on_Hf": 0.63}}, "Si_O_Si_bridges": 42, "oxygens_on_one_Si": 12, "O_O_bonds": 0}, "structure_from_the_learned_potentials": {"cell_angstrom": [10.5, 10.5, 29.0], "elements": "Si Si O O O O O Si O O Si O O O Si O O O Si O O Si Si O O O O Si O O O O Si O Si O Si O Si O O O O O Si O Si Si Si O O Si Si O O O O O O Si O O O O O Si O Si Si O Si O O O O Hf O Hf Hf Hf O O O O O O Hf Hf Hf O O O Hf Hf Hf O O O O O Hf O O O O Hf Hf O O Hf O Hf O O O Hf Hf O O O Hf Hf O O Hf O Hf Hf O Hf O Hf O O O O O O O O O O O O O O U O U Li O O U O O Li O Li U O O O O O Li O", "tags": "0001110101000000110010010001101100011110110111111000000001011011000101102221221221121121121221121121222211112222121212121211112221221111111122221111111111111111111111", "positions_angstrom": [[7.484, 8.54, 6.291], [7.099, 0.85, 6.28], [1.597, 6.34, 5.949], [6.608, 2.096, 11.48], [5.286, 6.918, 11.695], [0.537, 10.21, 11.286], [4.735, 9.194, 8.958], [2.157, 10.216, 11.192], [6.748, 2.186, 5.413], [3.765, 6.566, 19.04], [2.865, 2.581, 6.416], [6.34, 3.605, 7.524], [8.898, 7.745, 6.338], [1.711, 3.65, 5.979], [1.023, 4.974, 6.59], [5.766, 0.5, 7.179], [0.397, 6.221, 12.896], [7.574, 5.869, 12.363], [5.43, 6.338, 6.054], [4.28, 2.982, 5.776], [5.507, 4.316, 12.189], [6.027, 9.98, 8.43], [9.657, 0.68, 8.11], [8.379, 10.486, 11.355], [5.428, 6.012, 7.67], [2.886, 7.628, 7.906], [1.308, 4.886, 8.192], [4.357, 7.204, 13.082], [1.479, 6.166, 10.526], [9.919, 5.189, 6.398], [6.584, 0.316, 9.638], [4.793, 8.504, 13.873], [6.574, 5.019, 8.306], [10.076, 2.051, 8.904], [5.82, 3.424, 5.983], [1.609, 3.184, 10.16], [6.869, 0.514, 11.219], [4.414, 2.115, 13.049], [1.815, 6.006, 12.131], [6.456, 7.503, 5.625], [2.706, 0.915, 10.248], [9.943, 4.62, 9.868], [7.07, 8.876, 7.839], [2.482, 4.641, 12.727], [6.238, 5.571, 11.474], [6.455, 5.131, 9.925], [9.815, 2.47, 13.229], [5.151, 2.777, 11.769], [9.606, 9.649, 10.732], [3.097, 2.569, 8.015], [2.08, 8.963, 5.819], [1.762, 10.338, 6.65], [2.645, 7.499, 6.301], [8.332, 1.097, 7.299], [2.472, 10.2, 8.094], [7.482, 9.965, 5.479], [10.321, 6.966, 8.349], [2.65, 8.86, 10.348], [4.007, 6.961, 5.612], [0.508, 5.75, 9.302], [2.904, 10.233, 12.579], [2.395, 1.121, 5.895], [9.538, 9.94, 9.134], [4.281, 2.908, 10.386], [0.201, 0.15, 6.979], [9.241, 6.435, 7.228], [7.943, 5.784, 7.919], [10.493, 3.084, 10.129], [3.154, 8.936, 8.827], [9.988, 2.698, 11.621], [2.925, 2.398, 9.648], [5.884, 4.93, 5.327], [5.548, 4.176, 21.657], [5.551, 7.676, 21.65], [8.076, 0.683, 21.851], [5.39, 7.605, 19.535], [8.073, 7.681, 21.848], [4.292, 0.676, 23.234], [0.423, 0.815, 19.431], [9.542, 4.179, 23.246], [2.822, 7.673, 21.841], [2.832, 2.75, 15.46], [6.037, 3.389, 14.982], [0.301, 0.689, 21.653], [8.487, 8.712, 13.712], [6.362, 7.899, 17.895], [4.293, 4.174, 23.24], [1.496, 1.035, 15.557], [9.102, 7.088, 12.82], [5.582, 2.428, 23.614], [8.385, 9.021, 16.39], [0.298, 4.176, 21.663], [9.542, 7.679, 23.235], [4.506, 0.048, 13.798], [7.374, 4.211, 19.195], [3.142, 2.422, 23.669], [6.74, 9.362, 20.051], [8.419, 1.494, 16.008], [0.334, 9.431, 23.597], [6.142, 0.48, 15.076], [1.71, 9.427, 22.13], [0.3, 7.675, 21.652], [2.826, 0.679, 21.844], [3.143, 9.424, 23.655], [1.664, 9.383, 19.855], [7.978, 9.068, 18.379], [5.706, 0.714, 19.417], [8.824, 1.209, 13.399], [8.392, 5.934, 23.668], [9.545, 0.68, 23.237], [5.553, 0.686, 21.655], [1.706, 2.426, 22.143], [4.596, 5.917, 14.051], [5.582, 9.427, 23.602], [8.931, 3.706, 13.92], [6.958, 5.929, 22.139], [6.422, 1.892, 16.588], [8.073, 4.18, 21.86], [7.092, 0.433, 17.987], [3.144, 5.929, 23.665], [0.471, 4.014, 19.476], [6.961, 9.431, 22.138], [1.596, 4.497, 17.839], [1.343, 7.8, 17.827], [0.214, 7.754, 19.519], [9.1, 6.134, 14.881], [4.291, 7.674, 23.229], [1.706, 5.924, 22.142], [8.395, 9.43, 23.666], [2.704, 9.345, 17.987], [0.332, 5.931, 23.614], [6.958, 2.43, 22.145], [4.947, 1.755, 17.912], [1.169, 5.987, 20.003], [9.139, 7.383, 18.421], [4.335, 9.582, 19.094], [6.64, 6.156, 15.782], [5.788, 10.19, 12.069], [1.537, 0.498, 17.614], [1.624, 2.385, 20.083], [8.394, 2.429, 23.673], [5.582, 5.928, 23.606], [0.334, 2.426, 23.616], [2.822, 4.175, 21.857], [7.266, 3.757, 17.249], [0.646, 2.298, 14.106], [3.625, 4.224, 14.592], [6.818, 2.425, 20.008], [2.719, 6.081, 17.328], [5.485, 7.711, 16.205], [2.067, 5.557, 15.371], [2.834, 7.211, 12.541], [7.552, 4.757, 15.03], [3.145, 0.046, 15.325], [4.182, 4.847, 16.523], [9.059, 7.244, 16.49], [9.445, 8.093, 11.134], [4.933, 8.838, 11.022], [8.487, 10.375, 14.905], [0.071, 10.264, 15.136], [3.606, 7.872, 16.771], [9.164, 4.786, 19.355], [9.629, 9.712, 19.42], [6.591, 5.936, 19.943], [0.369, 5.269, 14.561], [9.915, 2.319, 18.815]]}, "structure_after_r2SCAN": {"cell_angstrom": [10.5, 10.5, 29.0], "elements": "Si Si O O O O O Si O O Si O O O Si O O O Si O O Si Si O O O O Si O O O O Si O Si O Si O Si O O O O O Si O Si Si Si O O Si Si O O O O O O Si O O O O O Si O Si Si O Si O O O O Hf O Hf Hf Hf O O O O O O Hf Hf Hf O O O Hf Hf Hf O O O O O Hf O O O O Hf Hf O O Hf O Hf O O O Hf Hf O O O Hf Hf O O Hf O Hf Hf O Hf O Hf O O O O O O O O O O O O O O U O U Li O O U O O Li O Li U O O O O O Li O", "tags": "0001110101000000110010010001101100011110110111111000000001011011000101102221221221121121121221121121222211112222121212121211112221221111111122221111111111111111111111", "positions_angstrom": [[7.484, 8.54, 6.291], [7.099, 0.85, 6.28], [1.597, 6.34, 5.949], [6.588, 1.997, 11.532], [5.171, 6.842, 11.633], [0.423, 10.092, 11.253], [4.735, 9.194, 8.958], [2.039, 10.201, 11.209], [6.748, 2.186, 5.413], [3.666, 6.322, 18.795], [2.865, 2.581, 6.416], [6.34, 3.605, 7.524], [8.898, 7.745, 6.338], [1.711, 3.65, 5.979], [1.023, 4.974, 6.59], [5.766, 0.5, 7.179], [0.349, 6.047, 12.796], [7.459, 5.81, 12.338], [5.43, 6.338, 6.054], [4.28, 2.982, 5.776], [5.426, 4.23, 12.128], [6.027, 9.98, 8.43], [9.657, 0.68, 8.11], [8.208, 10.207, 11.326], [5.428, 6.012, 7.67], [2.886, 7.628, 7.906], [1.308, 4.886, 8.192], [4.298, 7.11, 13.067], [1.515, 6.196, 10.478], [9.919, 5.189, 6.398], [6.548, 0.371, 9.606], [4.737, 8.443, 13.819], [6.574, 5.019, 8.306], [10.076, 2.051, 8.904], [5.82, 3.424, 5.983], [1.61, 3.228, 10.13], [6.771, 0.416, 11.204], [4.321, 2.01, 12.959], [1.797, 5.95, 12.079], [6.456, 7.503, 5.625], [2.547, 0.92, 10.273], [9.939, 4.648, 9.846], [7.07, 8.876, 7.839], [2.539, 4.583, 12.56], [6.136, 5.506, 11.444], [6.434, 5.093, 9.912], [9.692, 2.467, 13.117], [5.118, 2.679, 11.728], [9.514, 9.512, 10.671], [3.097, 2.569, 8.015], [2.08, 8.963, 5.819], [1.762, 10.338, 6.65], [2.645, 7.499, 6.301], [8.332, 1.097, 7.299], [2.472, 10.2, 8.094], [7.482, 9.965, 5.479], [10.321, 6.966, 8.349], [2.681, 8.889, 10.375], [4.007, 6.961, 5.612], [0.513, 5.767, 9.29], [2.646, 10.283, 12.678], [2.395, 1.121, 5.895], [9.475, 9.929, 9.103], [4.295, 2.78, 10.323], [0.201, 0.15, 6.979], [9.241, 6.435, 7.228], [7.943, 5.784, 7.919], [10.496, 3.112, 10.085], [3.154, 8.936, 8.827], [9.951, 2.705, 11.536], [2.886, 2.37, 9.638], [5.884, 4.93, 5.327], [5.353, 4.192, 21.282], [5.356, 7.693, 21.276], [7.881, 0.699, 21.476], [5.172, 7.598, 19.177], [7.878, 7.697, 21.473], [4.097, 0.692, 22.86], [0.221, 0.818, 19.096], [9.346, 4.195, 22.871], [2.627, 7.689, 21.466], [2.844, 2.483, 15.186], [5.939, 3.329, 14.752], [0.106, 0.705, 21.278], [8.421, 8.569, 13.516], [6.196, 7.917, 17.575], [4.098, 4.19, 22.865], [1.382, 0.916, 15.271], [9.066, 6.951, 12.692], [5.387, 2.444, 23.239], [8.285, 9.011, 16.126], [0.102, 4.192, 21.288], [9.347, 7.696, 22.86], [4.39, -0.036, 13.755], [7.191, 4.232, 18.916], [2.947, 2.438, 23.294], [6.511, 9.358, 19.703], [8.364, 1.379, 15.761], [0.138, 9.447, 23.222], [6.028, 0.436, 14.879], [1.515, 9.443, 21.755], [0.104, 7.691, 21.278], [2.631, 0.695, 21.469], [2.948, 9.44, 23.28], [1.487, 9.435, 19.454], [7.811, 9.05, 18.108], [5.503, 0.69, 19.096], [8.754, 1.162, 13.168], [8.197, 5.95, 23.293], [9.35, 0.696, 22.863], [5.357, 0.702, 21.28], [1.511, 2.442, 21.768], [4.65, 5.851, 14.014], [5.386, 9.443, 23.227], [8.771, 3.669, 13.763], [6.763, 5.945, 21.765], [6.339, 1.854, 16.37], [7.878, 4.196, 21.485], [6.952, 0.423, 17.723], [2.948, 5.945, 23.291], [0.233, 4.003, 19.143], [6.765, 9.447, 21.763], [1.326, 4.431, 17.458], [1.218, 7.819, 17.424], [0.096, 7.818, 19.155], [8.998, 6.049, 14.72], [4.095, 7.69, 22.855], [1.51, 5.94, 21.767], [8.199, 9.446, 23.291], [2.575, 9.369, 17.451], [0.137, 5.947, 23.239], [6.763, 2.446, 21.77], [4.784, 1.725, 17.564], [1.04, 6.004, 19.553], [8.998, 7.397, 18.112], [4.132, 9.542, 18.664], [6.64, 6.168, 15.724], [5.595, 10.124, 11.974], [1.238, 0.505, 17.242], [1.428, 2.393, 19.704], [8.199, 2.445, 23.299], [5.386, 5.944, 23.232], [0.139, 2.442, 23.242], [2.627, 4.191, 21.482], [7.165, 3.725, 16.949], [0.505, 2.366, 14.027], [3.561, 4.091, 14.449], [6.61, 2.42, 19.641], [2.521, 5.983, 17.158], [5.356, 7.641, 15.896], [2.015, 5.403, 15.122], [2.76, 7.171, 12.583], [7.385, 4.749, 14.849], [3.04, -0.247, 15.44], [4.021, 4.629, 16.339], [8.856, 7.193, 16.252], [9.422, 7.929, 10.983], [4.843, 8.707, 10.952], [8.396, 10.3, 14.637], [-0.007, 10.162, 14.752], [3.518, 7.644, 16.542], [8.968, 4.842, 18.99], [9.435, 9.714, 19.141], [6.426, 5.974, 19.583], [0.223, 5.017, 14.441], [9.661, 2.328, 18.541]]}, "run_times": ["melt and quench of 2 cells with the learned potential PET-MAD, 64 runs (166 atoms): 2,204 to 5,526 s each on 4 vCPUs (AMD EPYC, Intel Xeon).", "r²SCAN relaxation, 127 runs (166 atoms): 460 to 5,782 s each on 16 vCPUs (AMD EPYC, Intel Xeon).", "HSE06 single point, 4 runs (166 atoms): 668 to 1,312 s each on 16 vCPUs (AMD EPYC, Intel Xeon)."]}